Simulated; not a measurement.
{"film": "amorphous In–Ga–Zn oxide (In:Ga:Zn = 5:1:3)", "defect": "one H in an oxygen vacancy", "method": "Plane-wave PAW DFT in VASP 6.6.1, with the potentials In_d, Ga_d_GW, Zn, O and H, at 450 eV, in a periodic amorphous cell of about 72 metal atoms, made self-consistent at the one k-point (¼, ¼, ¼). Each run begins with a rough one in PBEsol, which in a charged cell gives a BRMIX warning, as it starts from neutral atoms. Every run is a single point at a structure that r²SCAN relaxed in our DFT code, in a cell that a learned potential had quenched. A defect's structure is a minimum from a search about one site. It needn't be the lowest there, nor its charge the stable one. The cell has one defect for about 100 O, and a uniform background cancels any charge. Its O are matched to the perfect film's by the least movement, which also names any vacant site, and a distance from the defect is from the nearest of that site and its H. r²SCAN and LAK are meta-GGAs, and HSE06 is a screened hybrid. A shift is a core electron's binding energy, as XPS sees it, less its element's mean in the perfect cell. An initial-state shift has no hole, and is that of the depth of r²SCAN's 1s level, for the metals too. A shift with the hole comes from the cost in total energy of taking an electron from one atom's O 1s, In 3d, Ga 2p or Zn 2p shell and out of the cell, while the valence electrons relax, without spin, and the atoms and the other core electrons are held. That cost less the 1s level's depth is set against its mean over eight O, or two atoms of that metal, drawn at random from the perfect cell, and the difference is added to the initial-state shift. A defect's cell is aligned with the perfect one on the levels of the half of the atoms that lie furthest from the defect. The atoms described are any hydroxyl's O, the nearest metal to any H on metal and, where electrons are trapped, the nearby metal or pair of metals whose spheres gain most s electrons in r²SCAN. Beside an H, those must also match the metals that hold the electrons in our DFT code. If that leaves no O or no metal, the most changed one is added, which is that within 4 Å whose 1s level the defect moves most, up or down. In, Ga and Zn count as bonded to O within 2.65, 2.35 and 2.5 Å, and to H within 2.45, 2.2 and 2.25, and H to O within 1.3.", "film's_making": "The film is modelled by 6 cubic, periodic and stoichiometric cells of 168 atoms, with no surface and no hydrogen of their own. A learned potential cooled each from a melt, at 10 K/ps from 1,900 to 700 K, at no pressure. 2 more of this film's cells were dropped for beginning to crystallise. r²SCAN relaxed the cells to zero pressure, though a cube keeps a shear stress of about 1 GPa, and aged them: it put a vacancy (neutral, and +2) or a proton at each O, or a hydride beside each metal atom, relaxed, undid that and relaxed again, and kept any form that was over 0.04 eV lower with no O–O or metal–metal bond. A wider search can still find lower ones. A sputtered or ALD film isn't made so, and its structure may differ.", "known_errors": "An initial-state shift can have the wrong sign beside a defect: in our first 450 or so defects, r²SCAN's hole added 0.4 to 1.0 eV at a hydroxyl, and took 0.3 to 1.0 eV from a metal with trapped electrons, 0.2 ± 0.1 from a hydride's metal and 0.1 ± 0.2 from an O beside a vacancy. Beside a charged defect that was alone, with no free carriers, the shifts would be roughly 0.2 eV higher for each positive charge and lower for each negative one, which can be 100% of them, and that isn't added. The few drawn atoms leave the zero of the shifts with a hole unsure by about 0.04 eV, or 8% of a shift of 0.5 eV. In five defects' cells, a cutoff of 600 eV or four k-points moved r²SCAN's shifts by at most 0.01 eV, or 2% of their mean size. Between gases, such shifts were within about 5% of those of PySCF with all electrons, though each metal had only two or three gases. No larger cell was tried, and no second code has repeated a film.", "lab_check": "Against hydroxyls' measured O 1s shifts in eight crystalline hydroxides and oxyhydroxides, r²SCAN's were 14% (0.16 eV) off on average, mostly too small, which passes our bar of 25%. LAK's and HSE06's were 12% off. In amorphous InGaZnO₄, ZnGa₂O₄ and ZnAl₂O₄, seven separations of O 1s from a metal's line, less the same in that metal's own oxide, were 92% (0.23 eV) off in r²SCAN, which misses that bar, though the sources themselves scatter by 0.1 to 0.3 eV. The shifts of metal–metal bonds in GaSe and InSe had the right sign and were 33% too small, but are too few for a test. No shift at a vacancy or a hydride was checked.", "series": "XPS shifts: single H atoms in oxygen vacancies in amorphous In–Ga–Zn oxide (In:Ga:Zn = 5:1:3)", "cell": {"name": "cell 1, site 118", "atoms_with_no_defect": "In40 Ga8 Zn24 O96", "side_Å": 12.89, "film's_density_g/cm³": 6.31}, "charge": "+1", "hydrogen_is": "H on metal", "metals_about_the_vacant_site_in_the_perfect_film": "In3Zn", "atoms_within_4_Å_of_the_defect_or_described_below,_by_their_numbers_in_this_cell,_xyz_in_Å": "the vacant site: 0.30 -0.13 0.00; H 167: 0.00 0.00 0.00; Zn 59: -1.12 -0.55 -1.01; In 17: -0.34 1.59 1.24; In 21: 1.26 -1.28 1.76; In 35: 2.26 -0.40 -1.52; O 98: 2.77 -0.37 0.50; O 102: 0.41 0.06 -2.62; O 144: 1.37 0.82 2.40; O 109: -0.56 -2.20 1.67; O 160: -1.45 0.37 2.37; O 138: 1.58 -2.37 -1.46; O 74: 0.95 2.87 0.05; O 136: -2.52 0.21 -1.98; O 100: -1.89 -2.42 -0.96; O 124: -2.06 2.51 0.09; In 23: -2.49 -1.35 1.99; Zn 49: -0.73 3.51 -0.93; O 80: 2.46 1.78 -2.37; Ga 40: 0.83 1.82 -3.21; In 14: -0.23 -3.50 -1.80; In 30: 3.41 1.41 1.91; O 83: -3.92 -0.14 0.76", "atoms": [{"line": "O 1s of atom 144", "is": "the most changed O within 4 Å", "neighbours_(and_how_many_O_each_metal_has)": "Zn at 1.99 Å (4 O), In at 2.18 Å (6 O), In at 2.20 Å (5 O), In at 2.20 Å (5 O)", "from_the_defect_Å": 2.79, "in_the_perfect_film": "Zn at 1.96 Å (4 O), In at 2.18 Å (6 O), In at 2.19 Å (6 O), In at 2.20 Å (6 O)", "moved_from_there_Å": 0.08, "initial-state_shift_in_r²SCAN_eV": -0.01, "of_which_the_change_from_the_perfect_film_eV": 0.5, "shift_with_the_hole_eV": {"r²SCAN": -0.08, "LAK": -0.1, "HSE06": -0.07}}, {"line": "Zn 2p of atom 59", "is": "the nearest metal to an H on metal", "neighbours": "O at 1.87, 2.02 and 2.31 Å; H at 1.60 Å; nearest metal Zn at 2.88 Å", "from_the_defect_Å": 1.6, "in_the_perfect_film": "O at 1.86, 1.86, 2.05 and 2.32 Å; nearest metal Zn at 2.84 Å", "moved_from_there_Å": 0.06, "initial-state_shift_in_r²SCAN_eV": 1.22, "of_which_the_change_from_the_perfect_film_eV": 0.63, "shift_with_the_hole_eV": {"r²SCAN": 0.83, "LAK": 0.88, "HSE06": 0.83}}], "other_atoms_within_4_Å": {"columns": "the atom (and its neighbours), its distance from the defect in Å, its initial-state shift in r²SCAN, and the change in that from the perfect film, in eV", "rows": ["In 17 (5 O and 1 H, was 6 O) 2.05 -0.10 0.45", "In 21 (5 O, was 6 O) 2.32 0.29 0.30", "In 35 (5 O, was 6 O) 2.50 0.62 0.41", "O 98 (In4) 2.54 0.28 0.49", "O 102 (InGa2Zn) 2.63 1.14 0.37", "O 109 (In2Zn, was In2Zn2) 2.80 -0.26 -0.03", "O 160 (In3) 2.81 -0.78 0.11", "O 138 (In3) 2.97 -0.25 0.15", "O 74 (In2Zn2) 3.03 0.38 0.14", "O 136 (In2Zn2) 3.21 -0.25 -0.13", "O 100 (In2Zn2) 3.21 0.23 0.04", "O 124 (In3Zn) 3.24 0.03 0.06", "In 23 (5 O) 3.46 -0.38 -0.05", "Zn 49 (4 O) 3.71 0.33 0.23", "O 80 (In2GaZn) 3.74 0.80 0.17", "Ga 40 (4 O) 3.78 0.53 0.22", "In 14 (5 O) 3.86 0.07 0.01", "In 30 (6 O) 3.96 0.40 0.38", "O 83 (In2GaZn) 3.99 -0.10 0.03"]}, "initial-state_shifts_in_r²SCAN_of_the_cell's_95_O": {"mean_change_from_the_perfect_film_of_the_12_within_4_Å_eV": 0.16, "greatest_eV": {"here": 1.24, "at_the_same_sites_in_the_perfect_film": 1.18}, "number_over_+0.8_eV": {"here": 4, "at_the_same_sites_in_the_perfect_film": 2}}, "rough_addition_to_the_shifts_beside_the_defect_if_it_were_alone,_with_no_background_or_free_carriers,_as_a_point_charge_in_the_film's_calculated_static_permittivity_eV": 0.18, "mean_seconds_for_one_hole_on_16_vCPUs,_with_the_last_two_starting_from_r²SCAN's_orbitals": {"the start in PBEsol": 174, "r²SCAN": 269, "LAK": 349, "HSE06": 2108}, "run_times": ["r²SCAN ground state, with core levels and field gradients, in VASP, 2 runs (168 atoms): 585 to 720 s each on 16 vCPUs (AMD EPYC, Intel Xeon).", "single points with a core hole in r²SCAN, then LAK, then HSE06, in VASP, 2 runs (168 atoms): 2,628 to 3,172 s each on 16 vCPUs (AMD EPYC).", "LAK ground state, with core levels and field gradients, in VASP (168 atoms): 1,125 s on 16 vCPUs (AMD EPYC).", "HSE06 ground state, with core levels and field gradients, in VASP (168 atoms): 3,631 s on 16 vCPUs (AMD EPYC)."]}